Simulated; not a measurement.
{"formula": "Mg2FeTeO6", "space_group": "P1", "property": "Bader charges", "method": {"name": "r²SCAN+U (U = 2.5 eV on Fe), with Bader's analysis of the density", "program": "our DFT code", "known_error": "In our tests on over 100 crystals, our DFT code's and VASP's mean charges of an element differed by 0.01 e in the median, and by about 0.3 e at most, in perchlorates, where our DFT code's match a calculation with all the electrons."}, "notes": ["A Bader charge is not an oxidation state: in a salt it's usually smaller, and in an alloy it also counts how the atoms share the space.", "Our own script averages the atoms' charges, and gives any maximum of the density on a bond between two like atoms of a non-metal or metalloid to those atoms.", "The values leave out spin–orbit coupling.", "The remaining notes are on the crystal's structure and ground state.", "In our tests on oxides, the gap in r²SCAN with a U missed measured ones by 0.5 eV on average, and was about as often too wide as too narrow.", "r²SCAN+U can choose the wrong magnetic order, or give one to a crystal that really has none."], "structure": {"cell": {"a": 5.156, "b": 5.18, "c": 5.507, "alpha": 117.1, "beta": 91.07, "gamma": 119.43}, "sites": [["Mg", "1a", 0, 0, 0], ["Mg", "1a", 0.4911, 0.9807, 0.4755], ["Fe", "1a", 0.2818, 0.5599, 0.8455], ["Te", "1a", 0.7951, 0.5859, 0.3857], ["O", "1a", 0.0569, 0.4746, 0.1795], ["O", "1a", 0.1736, 0.0466, 0.6515], ["O", "1a", 0.4223, 0.1193, 0.1815], ["O", "1a", 0.5995, 0.7678, 0.6544], ["O", "1a", 0.6901, 0.7505, 0.1725], ["O", "1a", 0.8855, 0.472, 0.6578]], "relaxed_in": "r²SCAN+U (U = 2.5 eV on Fe)", "starting_structure": "a calculated one from the Alexandria database"}, "values": {"mean_charges_e": {"Mg": 1.76, "Fe": 1.5, "Te": 3.39, "O": -1.4}, "mean_basin_volumes_Å3": {"Mg": 4.7, "Fe": 9.8, "Te": 8.6, "O": 13.4}}, "ground_state": {"method": "r²SCAN+U", "program": "our DFT code", "energy_above_hull_meV_per_atom": 61, "magnetic_order": "antiferromagnetic"}, "run_times": {"this_property": ["Our DFT code, r²SCAN+U single point with Bader charges (20 atoms, 196 k-points, spin-polarised): 85 s on 16 vCPUs (AMD EPYC)."]}}